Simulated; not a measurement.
{"formula": "Tl3Pu3HfTe8", "space_group": "R-3m", "property": "electric field gradients and quadrupole couplings", "method": {"name": "r²SCAN+rVV10", "program": "dft", "known_error": "In our tests on 74 crystals, none a known magnet or with a U, 83 quadrupole couplings lay typically 10% from the measured ones, but small ones can be far off, and in four salts with nearly degenerate d orbitals Fe's Mössbauer splittings were mostly 1.6 to 3 times too large."}, "notes": ["The gradients are for atoms at rest. Vzz is the tensor's principal value of largest size. A coupling is the size of eQVzz/h, for the isotope's tabulated quadrupole moment Q (Stone, IAEA, INDC(NDS)-0833, 2021). A site's number counts its element's sites in the structure's order.", "Spin–orbit coupling is left out, which can move the gradients at and beside Tl, Pu, Hf and Te. In our tests it moved some heavy elements' by next to nothing, and Bi's in Bi₂Se₃ by over half.", "We haven't compared a gradient at Tl with measurement, so the known error doesn't cover it.", "The gradients are those of the magnetic state, whose order, uneven filling of the orbitals or slight distortion can give a site a gradient or an asymmetry that the structure's symmetry forbids. Where it makes a site's atoms differ, the largest is given. An NQR line leaves out the hyperfine field of that order, which would split it.", "The remaining notes are on the crystal's structure and ground state.", "A partly filled 5f shell has several states in r²SCAN, and a calculation can end in one that is up to 0.1 eV per atom above the lowest, with another gap and another ranking of the magnetic orders.", "With moments on an open 5f shell, the gap in r²SCAN+rVV10 was typically one to two thirds of HSE06's in our tests, both without spin–orbit coupling, which may narrow them.", "r²SCAN+rVV10 can choose the wrong magnetic order, or give one to a crystal that really has none."], "caution": "Some of these results are doubtful; see the notes after them.", "structure": {"cell": {"a": 8.855, "c": 24.195}, "sites": [["Tl", "9d", 0.5, 0, 0.5], ["Pu", "9e", 0.5, 0, 0], ["Hf", "3a", 0, 0, 0], ["Te", "6c", 0, 0, 0.2597], ["Te", "18h", 0.1556, 0.8444, 0.0698]], "relaxed_in": "r²SCAN+rVV10", "starting_structure": "a calculated one from the Alexandria database"}, "values": {"sites": {"Tl": {"Vzz_1e21_V_per_m2": -3.95, "asymmetry": 0.46}, "Pu": {"Vzz_1e21_V_per_m2": null}, "Hf": {"Vzz_1e21_V_per_m2": -3.04, "asymmetry": 0.0, "Vzz_axis": "along c", "isotope": "177Hf", "quadrupole_coupling_size_MHz": 248, "highest_NQR_line_MHz": 53.1}, "Te1": {"Vzz_1e21_V_per_m2": 5.93, "asymmetry": 0.0}, "Te2": {"Vzz_1e21_V_per_m2": -4.03, "asymmetry": 0.83}}}, "ground_state": {"method": "r²SCAN+rVV10", "program": "dft", "energy_above_hull_meV_per_atom": 22, "magnetic_order": "antiferromagnetic"}, "notes_on_the_results": {"notes": ["In 10²¹ V/m², Vzz comes out as +10.3 (asymmetry 0.72) at Pu. That isn't given as a value, since the f shell may be partly filled, and this calculation can't be relied on for which of its orbitals are filled.", "Where the asymmetry is near 1, Vzz's sign and axis say little.", "The remaining notes are on the crystal's structure and ground state.", "The ground state's moments on plutonium are the spins alone, without the orbital moments that spin–orbit coupling brings. The real moments on plutonium, and their order, may be quite different, or they may vanish.", "The ground state's band edges weren't searched for again with spin–orbit coupling, so its gap with that may be too wide."]}, "run_times": {"this_property": ["r²SCAN+rVV10 single point with electric field gradients (30 atoms, 49 k-points, spin-polarised): 7.0 min on 16 vCPUs (Intel Xeon)."]}}